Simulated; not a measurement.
{"formula": "La3(BO3)S3", "space_group": "P-1", "property": "refractive index and optical absorption", "method": {"name": "r²SCAN by independent particles, moved to HSE06's gap, without excitons, local fields, phonons or spin–orbit coupling", "program": "dft", "known_error": "In our tests on 54 crystals with direct gaps over 1.2 eV, it missed the refractive index measured below the gap by 3% on average, while Abbe numbers were about a quarter too high, and absorption near the edge was often only half the measured."}, "notes": ["r²SCAN misplaces the f levels of La, so the transitions from or to them are unreliable.", "The onsets share the error of HSE06's gap. In our tests on 150 semiconductors to which it gave 1 to 4 eV, HSE06 missed the measured gap by 0.3 eV on average, and was up to about 1 eV too narrow in ionic ones.", "The remaining notes are on the crystal's structure and ground state.", "The gap in r²SCAN is typically 20 to 30% too narrow, by our tests."], "structure": {"cell": {"a": 4.195, "b": 7.921, "c": 11.562, "alpha": 90.95, "beta": 91.5, "gamma": 90.68}, "sites": [["La", "2i", 0.2257, 0.2451, 0.0062], ["La", "2i", 0.2286, 0.6304, 0.6747], ["La", "2i", 0.268, 0.1387, 0.6471], ["B", "2i", 0.3913, 0.5578, 0.1508], ["O", "2i", 0.2653, 0.6209, 0.0496], ["O", "2i", 0.2832, 0.4056, 0.1918], ["O", "2i", 0.3349, 0.3671, 0.8019], ["S", "2i", 0.2323, 0.6289, 0.4161], ["S", "2i", 0.254, 0.9378, 0.8621], ["S", "2i", 0.2528, 0.1154, 0.3939]], "relaxed_in": "r²SCAN", "starting_structure": "a guess, made by putting other elements into another crystal's structure, and relaxing or resizing it with learned potentials"}, "values": {"refractive_index_at_long_wavelengths": 2.28, "electronic_permittivity": 5.18, "refractive_index_at_589_nm": 2.38, "refractive_index_at_589_nm_by_polarisation": {"at 25° from c": 2.34, "at 27° from a": 2.38, "at 17° from b": 2.41}, "birefringence_at_long_wavelengths": 0.06, "birefringence_at_589_nm": 0.071, "abbe_number": null, "onset_of_direct_absorption_at_1_per_μm_eV": 3.23, "onset_above_band_gap_eV": 0.73, "onset_of_direct_absorption_at_10_per_μm_eV": 4.06, "direct_absorption_at_589_nm_per_μm": 0, "efficiency_of_an_ideal_solar_cell_0.5_μm_thick_by_direct_absorption_percent": 3.3}, "ground_state": {"method": "r²SCAN", "program": "dft", "energy_above_hull_meV_per_atom": 0, "magnetic_order": "none"}, "notes_on_the_results": {"notes": ["Every transition is moved up by 0.52 eV, which makes the least direct gap 2.52 eV, as in HSE06. The band gap in HSE06 is 2.50 eV, and without phonons nothing is absorbed between the two.", "The transition across r²SCAN's least direct gap, at Γ, is forbidden or nearly so: its Kane energy 2|p|²/m is under 0.01 eV. The first transition at that point whose mean Kane energy is 1 eV or more lies 1.44 eV higher.", "Direct absorption that is under 1 per μm, but can still matter in a thick piece, begins at the least direct gap of 2.52 eV.", "Some polarisation reaches 1 per μm at 3.13 eV, and at 3.41 eV all of them do, a spread of 0.28 eV. The first polarisation lies at 8° from b and the last at 20° from c, 88° apart.", "Up to 10 eV, the mean ε₂, smoothed, has a peak of 7.9 at 7.4 eV.", "The mean index rises by 0.0887 from 656 to 486 nm, for an Abbe number of 15.6, which doesn't count, since the crystal absorbs at or near those wavelengths.", "Sunlight (AM1.5G) offers 6.2 mA/cm² above the band gap of 2.50 eV, of which a film 500 nm thick on a mirror, with no reflection at its front, absorbs 1.6. With only the radiative loss of a perfect absorber with that gap, a film's efficiency would be 3.3%."]}, "run_times": {"this_property": ["HSE06 single point with band energies (20 atoms, 24 k-points, bands at 2 k-points): 29 s on 16 vCPUs (AMD EPYC).", "r²SCAN single point with independent-particle optics, 2 runs (20 atoms, 48 k-points): 18 s (1 k-point for the optics, 104 empty bands) and 6.1 min (147 empty bands) on 16 vCPUs (AMD EPYC).", "Together these used 1.8 vCPU-hours."]}}